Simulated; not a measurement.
{"material": "amorphous SiO₂/largely crystalline HfO₂ with an oxide layer of Tm", "family": "dipole layers between amorphous silica and largely crystalline hafnia", "design": {"dopant": "Tm", "codopant": null, "share": 50}, "added_cations_1e14_per_cm2": {"Tm": 7.26}, "method": "Learned potentials made this structure. NEP89 quenched the two films, and PET-MAD relaxed them, and then, with every mass set to 25 u, melted the middle of the stack at 5000 K, held it at 3200 K for 4.5 ps, cooled it to 1400 K in 9 ps and then to 100 K, and relaxed it. r²SCAN in our DFT code at 500 eV (PAW, Γ point, dipole correction) then relaxed it for up to 12 steps, towards 0.12 eV/Å. Atoms tagged 0 stayed where the potentials put them, and those tagged 2 moved as one body. The undoped stacks' and crystalline oxides' values were calculated beforehand in our DFT code, with the same PAW files. A threshold shift is the vacuum step of a blank, which is the same stack with a layer of HfO₂, less this stack's. The learned potential is poor for open 4f shells, so it melted Lu in place of Tm, and only the DFT relaxation tells the two apart. There Tm is trivalent, with its 4f electrons held in the core, so their levels are left out of the gap.", "check_against_measurements": "This method missed its check: for six elements, differences between mean shifts were 0.32 V off, where 0.25 was allowed and predicting no change gives 0.44. That supports a large change's direction, and not its size. The other quantities are unchecked. No measured shift was compared for Tm.", "limits": "There is no silicon channel, gate metal or fixed charge, and the layer was put at the interface by hand. The potentials have no explicit long-range electrostatics. PET-MAD's energies favour large dipoles more than r²SCAN's do, so it probably exaggerates differences between layers. The slab's free faces can set its gap. The melt's height is fixed by an assumed volume for each oxide, which the added thickness mostly repeats.", "note": "This is one small glass. Its step scatters from glass to glass by 0.6 to 1.2 V, depending on the layer, so only the mean of many is a prediction. A state's shares are as our DFT code divides it among the atoms, and another division would give other shares.", "caution": "Some of these results are doubtful; see the notes after them.", "zero_of_the_shifts": "The blank only adds HfO₂ to HfO₂, which should shift nothing, yet its vacuum step lies 0.26 ± 0.05 V from that of the stack with no layer, for an unknown cause. So the zero of these shifts is unsure by about that much, and those from the blank were mostly more negative than the measured ones.", "threshold_shift_of_all_cells_V": {"mean": -0.266, "standard_error": 0.083, "cells": 126, "mean_from_the_stack_with_no_layer": -0.01}, "r2SCAN": {"vacuum_step_hafnia_less_silica_eV": -0.924, "slab_gap_eV": 4.384, "highest_filled_state_shares": {"O": 0.94, "Si": 0.0, "Hf": 0.04, "Tm": 0.02}, "lowest_empty_state_shares": {"O": 0.39, "Si": 0.0, "Hf": 0.61, "Tm": 0.0}, "threshold_shift_V": -0.131, "largest_force_left_eV_per_angstrom": 0.102, "dopants": {"Tm": {"effective_coordination_number": 5.04, "oxygen_bond_angstrom": 2.194, "share_of_its_oxygens_on_Si": 0.32, "share_of_its_oxygens_on_Hf": 0.65}}, "Si_O_Si_bridges": 43, "oxygens_on_one_Si": 10, "O_O_bonds": 0}, "structure_from_the_learned_potentials": {"cell_angstrom": [10.5, 10.5, 29.0], "elements": "O Si O O O Si Si Si Si O O Si O O Si O O Si O O O Si O O O O O Si Si Si O O O O O Si O Si O Si O O O Si Si O O O Si Si O O Si O Si O O O O O O Si O O Si O O O O O O Si Hf O O Hf O Hf O Hf O O Hf O Hf O O O O O Hf Hf Hf O O Hf O O O Hf O Hf O Hf O O O O Hf Hf Hf Hf O Hf O O O Hf O O O O O Hf O Hf O O O O Hf O O O O Hf O O O O O Hf O O O Tm O O Tm O O Tm O Tm O O O O O Tm Tm Tm Tm O", "tags": "00010110100001111010110111100011010001011100000110011110100001100101011122221121112222111111222122112222111122111222211221212211111221112122221111111111111111111111", "positions_angstrom": [[9.705, 2.914, 5.196], [5.353, 4.503, 6.606], [2.316, 9.972, 5.72], [6.236, 3.581, 10.484], [0.91, 6.389, 7.536], [9.122, 3.156, 13.865], [1.344, 9.688, 11.858], [0.956, 6.766, 5.937], [2.759, 7.319, 11.278], [6.154, 0.969, 7.802], [7.594, 1.298, 5.634], [10.492, 2.656, 8.346], [0.578, 3.699, 7.25], [6.515, 8.562, 9.985], [4.946, 2.642, 10.857], [1.777, 7.327, 9.967], [1.76, 10.09, 10.336], [9.18, 1.547, 5.972], [4.825, 10.202, 10.136], [6.654, 5.392, 6.227], [9.248, 2.912, 12.235], [4.762, 9.569, 14.167], [1.204, 1.643, 8.724], [3.458, 0.025, 14.579], [9.041, 4.768, 14.223], [5.409, 1.761, 12.09], [9.771, 5.388, 11.444], [7.882, 5.614, 7.233], [3.874, 9.891, 6.257], [2.011, 6.292, 8.722], [1.185, 3.601, 11.583], [6.644, 6.108, 10.035], [5.508, 2.968, 6.09], [2.596, 5.838, 11.893], [10.183, 0.298, 5.623], [0.75, 9.684, 6.186], [4.953, 0.424, 5.554], [7.499, 7.383, 9.49], [9.308, 1.839, 7.571], [2.429, 4.456, 11.029], [9.801, 10.434, 9.838], [3.755, 3.632, 11.294], [0.666, 5.363, 5.114], [6.073, 1.426, 6.236], [3.725, 6.947, 6.419], [9.153, 5.271, 6.388], [5.13, 4.514, 8.228], [2.188, 4.848, 9.448], [10.098, 3.853, 11.203], [10.303, 4.247, 5.929], [4.221, 5.457, 5.962], [9.902, 3.328, 9.678], [0.785, 0.103, 9.151], [8.035, 10.077, 11.793], [6.352, 4.666, 9.337], [3.804, 10.355, 7.821], [7.89, 0.865, 18.111], [2.442, 7.147, 5.483], [4.506, 8.368, 6.182], [0.769, 9.697, 7.819], [0.193, 8.203, 5.72], [5.264, 8.915, 10.964], [5.295, 9.371, 12.567], [7.91, 7.113, 7.883], [4.909, 0.551, 8.771], [4.285, 7.634, 10.888], [7.689, 4.542, 8.454], [4.474, 1.968, 9.451], [3.37, 6.848, 8.016], [1.334, 0.492, 12.751], [8.844, 7.913, 10.246], [9.147, 9.393, 10.914], [0.917, 6.514, 23.448], [0.908, 2.512, 21.88], [0.916, 5.037, 22.064], [4.415, 1.26, 23.46], [0.806, 0.674, 18.194], [4.214, 7.012, 16.482], [2.666, 5.363, 23.88], [0.772, 7.583, 19.772], [9.033, 7.562, 14.861], [0.709, 10.02, 15.601], [6.164, 3.923, 22.354], [6.166, 0.112, 23.886], [0.913, 1.257, 23.459], [7.912, 10.29, 22.065], [7.84, 3.654, 18.202], [2.777, 1.06, 19.737], [2.752, 3.633, 20.169], [1.018, 6.422, 14.273], [6.238, 4.941, 18.427], [4.407, 2.237, 19.755], [7.915, 6.513, 23.45], [4.411, 7.761, 21.872], [0.915, 10.292, 22.058], [1.432, 1.011, 14.645], [2.663, 2.554, 23.834], [7.91, 2.513, 21.874], [1.439, 5.935, 18.977], [9.561, 10.198, 18.567], [6.167, 7.803, 23.828], [7.914, 1.262, 23.458], [4.416, 10.288, 22.071], [2.665, 3.922, 22.358], [6.143, 8.953, 20.2], [6.134, 3.648, 20.197], [9.606, 8.979, 20.241], [2.698, 8.588, 19.95], [6.164, 9.175, 22.356], [9.664, 9.178, 22.344], [6.252, 10.127, 18.46], [0.946, 2.126, 19.689], [4.184, 6.023, 18.563], [4.415, 6.508, 23.455], [2.658, 7.806, 23.825], [9.657, 2.558, 23.836], [7.91, 7.763, 21.865], [2.72, 4.567, 18.248], [6.254, 6.364, 19.953], [9.666, 5.368, 23.878], [4.414, 5.037, 22.065], [5.963, 5.743, 16.514], [9.665, 7.808, 23.815], [4.597, 7.576, 19.775], [4.411, 2.509, 21.875], [2.663, 9.174, 22.35], [1.018, 3.426, 18.095], [4.53, 3.389, 18.044], [9.688, 3.555, 20.227], [6.092, 1.091, 19.86], [7.955, 7.496, 19.703], [9.666, 0.114, 23.876], [6.165, 5.362, 23.878], [9.616, 1.117, 20.002], [4.963, 8.446, 17.974], [7.902, 2.318, 19.705], [2.66, 0.111, 23.879], [9.626, 6.44, 20.062], [7.914, 5.04, 22.062], [0.917, 7.762, 21.861], [6.162, 2.554, 23.829], [9.663, 3.925, 22.359], [4.537, 0.546, 17.612], [2.603, 8.153, 16.757], [7.98, 6.159, 18.107], [8.184, 5.992, 15.878], [7.901, 8.876, 18.207], [10.38, 8.899, 11.944], [4.517, 1.597, 15.804], [7.855, 2.302, 14.314], [2.33, 8.482, 12.331], [1.099, 4.577, 15.305], [5.894, 0.144, 14.735], [2.548, 9.908, 18.062], [0.347, 8.567, 18.069], [10.245, 5.62, 16.584], [0.067, 2.669, 14.554], [2.871, 5.354, 16.352], [2.625, 2.418, 15.505], [9.811, 4.91, 18.574], [6.993, 0.885, 13.027], [0.565, 7.874, 15.909], [9.897, 6.735, 13.046], [4.748, 8.124, 14.884]]}, "structure_after_r2SCAN": {"cell_angstrom": [10.5, 10.5, 29.0], "elements": "O Si O O O Si Si Si Si O O Si O O Si O O Si O O O Si O O O O O Si Si Si O O O O O Si O Si O Si O O O Si Si O O O Si Si O O Si O Si O O O O O O Si O O Si O O O O O O Si Hf O O Hf O Hf O Hf O O Hf O Hf O O O O O Hf Hf Hf O O Hf O O O Hf O Hf O Hf O O O O Hf Hf Hf Hf O Hf O O O Hf O O O O O Hf O Hf O O O O Hf O O O O Hf O O O O O Hf O O O Tm O O Tm O O Tm O Tm O O O O O Tm Tm Tm Tm O", "tags": "00010110100001111010110111100011010001011100000110011110100001100101011122221121112222111111222122112222111122111222211221212211111221112122221111111111111111111111", "positions_angstrom": [[9.705, 2.914, 5.196], [5.353, 4.503, 6.606], [2.316, 9.972, 5.72], [6.027, 3.7, 10.556], [0.91, 6.389, 7.536], [9.178, 2.793, 13.766], [1.537, 9.699, 11.77], [0.956, 6.766, 5.937], [2.909, 7.292, 11.219], [6.154, 0.969, 7.802], [7.594, 1.298, 5.634], [10.492, 2.656, 8.346], [0.578, 3.699, 7.25], [6.64, 8.606, 9.879], [4.837, 2.614, 10.882], [1.787, 7.276, 10.012], [1.887, 10.077, 10.232], [9.18, 1.547, 5.972], [4.911, 10.214, 10.121], [6.654, 5.392, 6.227], [9.257, 2.635, 12.118], [4.849, 9.341, 14.051], [1.204, 1.643, 8.724], [3.53, -0.277, 14.52], [9.2, 4.388, 14.069], [5.382, 1.755, 12.103], [9.211, 5.231, 11.306], [7.882, 5.614, 7.233], [3.874, 9.891, 6.257], [2.011, 6.292, 8.722], [0.986, 3.992, 11.727], [6.656, 6.137, 10.019], [5.508, 2.968, 6.09], [2.944, 5.787, 11.781], [10.183, 0.298, 5.623], [0.75, 9.684, 6.186], [4.953, 0.424, 5.554], [7.572, 7.363, 9.484], [9.308, 1.839, 7.571], [2.376, 4.459, 11.026], [9.857, 10.446, 9.781], [3.456, 3.336, 11.316], [0.666, 5.363, 5.114], [6.073, 1.426, 6.236], [3.725, 6.947, 6.419], [9.153, 5.271, 6.388], [5.13, 4.514, 8.228], [2.141, 4.828, 9.44], [9.906, 3.819, 11.196], [10.303, 4.247, 5.929], [4.221, 5.457, 5.962], [9.93, 3.308, 9.672], [0.849, 0.11, 9.124], [8.127, 9.971, 11.73], [6.334, 4.686, 9.35], [3.804, 10.355, 7.821], [8.083, 0.442, 17.526], [2.442, 7.147, 5.483], [4.506, 8.368, 6.182], [0.769, 9.697, 7.819], [0.193, 8.203, 5.72], [5.373, 8.892, 10.854], [5.424, 9.328, 12.441], [7.91, 7.113, 7.883], [4.909, 0.551, 8.771], [4.381, 7.642, 10.694], [7.689, 4.542, 8.454], [4.469, 1.964, 9.435], [3.37, 6.848, 8.016], [1.572, 0.504, 12.65], [8.945, 7.846, 10.278], [9.27, 9.389, 10.845], [1.116, 6.036, 22.843], [1.107, 2.034, 21.275], [1.115, 4.559, 21.459], [4.613, 0.782, 22.855], [1.062, 0.302, 17.577], [4.306, 6.603, 15.971], [2.865, 4.885, 23.275], [0.972, 7.102, 19.191], [9.034, 7.368, 14.332], [0.522, 9.733, 15.209], [6.363, 3.445, 21.749], [6.365, -0.366, 23.281], [1.112, 0.779, 22.855], [8.111, 9.812, 21.461], [8.015, 3.226, 17.626], [2.93, 0.599, 19.274], [2.97, 3.165, 19.502], [1.005, 6.311, 13.66], [6.402, 4.504, 17.872], [4.601, 1.728, 19.142], [8.114, 6.035, 22.846], [4.61, 7.282, 21.267], [1.113, 9.814, 21.453], [1.514, 0.771, 14.604], [2.862, 2.076, 23.229], [8.109, 2.035, 21.269], [1.657, 5.476, 18.38], [9.794, 9.79, 17.923], [6.366, 7.325, 23.223], [8.113, 0.783, 22.853], [4.614, 9.81, 21.466], [2.863, 3.443, 21.753], [6.364, 8.487, 19.598], [6.296, 3.183, 19.588], [9.785, 8.54, 19.627], [2.894, 8.122, 19.414], [6.363, 8.697, 21.751], [9.862, 8.7, 21.739], [6.47, 9.706, 17.903], [1.144, 1.708, 19.107], [4.317, 5.576, 17.977], [4.614, 6.03, 22.85], [2.857, 7.328, 23.22], [9.856, 2.079, 23.231], [8.109, 7.285, 21.26], [2.855, 4.078, 17.557], [6.425, 5.92, 19.376], [9.864, 4.89, 23.273], [4.613, 4.559, 21.46], [6.081, 5.362, 15.972], [9.864, 7.33, 23.21], [4.784, 7.116, 19.193], [4.61, 2.031, 21.27], [2.862, 8.696, 21.745], [1.118, 3.026, 17.534], [4.759, 2.959, 17.393], [9.866, 3.108, 19.645], [6.342, 0.628, 19.347], [8.148, 7.078, 19.12], [9.865, -0.365, 23.271], [6.364, 4.883, 23.274], [9.833, 0.668, 19.376], [5.061, 8.084, 17.43], [8.104, 1.869, 19.11], [2.859, -0.367, 23.274], [9.814, 5.996, 19.464], [8.113, 4.562, 21.458], [1.116, 7.284, 21.256], [6.36, 2.076, 23.224], [9.862, 3.447, 21.754], [4.706, 0.259, 17.338], [2.736, 7.801, 16.152], [8.121, 5.724, 17.567], [8.243, 5.792, 15.399], [8.111, 8.434, 17.584], [10.552, 8.95, 11.815], [4.692, 1.494, 15.612], [7.894, 2.007, 14.264], [2.507, 8.481, 12.247], [1.061, 4.46, 14.651], [5.991, -0.14, 14.679], [2.786, 9.464, 17.595], [0.631, 8.2, 17.56], [10.419, 5.531, 16.09], [0.138, 2.323, 14.385], [2.952, 5.02, 15.716], [2.745, 2.15, 15.446], [9.97, 4.476, 17.977], [6.974, 0.692, 12.92], [0.677, 7.601, 15.417], [9.859, 6.821, 12.511], [4.932, 7.798, 14.477]]}, "notes_on_the_results": {"known_limit": "Where our DFT code holds a lanthanide's 4f shell in the core, it uses pslibrary's PAW files with an added f projector. That projector was set by agreement with VASP, so a repeat in VASP isn't wholly independent. "}, "run_times": ["melt and quench of 2 cells with the learned potential PET-MAD, 64 runs (164 atoms): 2,026 to 4,630 s each on 4 vCPUs (AMD EPYC, Intel Xeon).", "r²SCAN relaxation in our DFT code, 127 runs (164 atoms): 117 to 1,345 s each on 16 vCPUs (AMD EPYC, Intel Xeon).", "HSE06 single point in our DFT code, 4 runs (164 atoms): 503 to 930 s each on 16 vCPUs (AMD EPYC, Intel Xeon)."]}